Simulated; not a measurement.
{"formula": "LaCu5Zn7", "space_group": "Imm2", "property": "electric field gradients and quadrupole couplings", "method": {"name": "r²SCAN", "program": "dft", "known_error": "In our tests on 74 crystals, 83 quadrupole couplings of various elements lay typically 10% from the measured ones, and within 25% four times in five, though small ones can be far off."}, "notes": ["The gradients are for atoms at rest. Vzz is the tensor's principal value of largest size. A coupling is the size of eQVzz/h, for the isotope's tabulated quadrupole moment Q (Stone, IAEA, INDC(NDS)-0833, 2021). A site's number counts its element's sites in the structure's order."], "caution": "Some of these results are doubtful; see the notes after them.", "values": {"sites": {"La": {"Vzz_1e21_V_per_m2": 9.62, "asymmetry": 0.03, "isotope": "139La", "quadrupole_coupling_size_MHz": 47.9, "highest_NQR_line_MHz": 10.3}, "Cu1": {"Vzz_1e21_V_per_m2": -3.87, "asymmetry": 0.02, "Vzz_axis": "along b", "isotope": "63Cu", "quadrupole_coupling_size_MHz": 20.6, "highest_NQR_line_MHz": 10.3}, "Cu2": {"Vzz_1e21_V_per_m2": -2.0, "asymmetry": 0.93, "Vzz_axis": "towards a neighbouring Cu", "isotope": "63Cu", "quadrupole_coupling_size_MHz": 10.6, "highest_NQR_line_MHz": 6.03}, "Zn1": {"Vzz_1e21_V_per_m2": 2.4, "asymmetry": 0.52, "isotope": "67Zn", "quadrupole_coupling_size_MHz": 7.09, "highest_NQR_line_MHz": 2.03}, "Zn2": {"Vzz_1e21_V_per_m2": 1.61, "asymmetry": 1.0, "isotope": "67Zn", "quadrupole_coupling_size_MHz": 4.76, "highest_NQR_line_MHz": 1.26}, "Zn3": {"Vzz_1e21_V_per_m2": -3.75, "asymmetry": 0.65, "isotope": "67Zn", "quadrupole_coupling_size_MHz": 11.1, "highest_NQR_line_MHz": 3.1}, "Zn4": {"Vzz_1e21_V_per_m2": -4.1, "asymmetry": 0.45, "isotope": "67Zn", "quadrupole_coupling_size_MHz": 12.1, "highest_NQR_line_MHz": 3.5}, "Zn5": {"Vzz_1e21_V_per_m2": 2.99, "asymmetry": 0.4, "isotope": "67Zn", "quadrupole_coupling_size_MHz": 8.83, "highest_NQR_line_MHz": 2.57}}}, "structure": {"cell": {"a": 4.863, "b": 8.888, "c": 8.808}, "sites": [["La", "2a", 0, 0, 0], ["Cu", "2b", 0, 0.5, 0.2744], ["Cu", "8e", 0.2498, 0.2502, 0.2568], ["Zn", "2a", 0, 0, 0.356], ["Zn", "2a", 0, 0, 0.6523], ["Zn", "2b", 0, 0.5, 0.7358], ["Zn", "4d", 0, 0.2749, 0.5052], ["Zn", "4d", 0, 0.3534, 0.0113]], "relaxed_in": "r²SCAN", "starting_structure": "a calculated one from the Alexandria database"}, "ground_state": {"method": "r²SCAN", "program": "dft", "energy_above_hull_meV_per_atom": 52, "magnetic_order": "none"}, "notes_on_the_results": {"notes": ["At Cu2, a coarser mesh of k-points changes the gradient by 6%.", "By Löwdin's projections, Cu1's d orbitals hold 9.79 electrons, and dxy + dx²−y² − (dxz + dyz)/2 − dz² is 0.00, with z along the axis of Vzz; Cu2's d orbitals hold 9.79 electrons, and dxy + dx²−y² − (dxz + dyz)/2 − dz² is +0.01, with z along the axis of Vzz. These counts move charge from anions to cations, so they compare only between sites with like neighbours, and to about 0.03 electron. A positive imbalance makes Vzz more positive, but uneven p orbitals, which aren't counted, often outweigh it.", "At La, Zn1, Zn2, Zn3, Zn4 and Zn5, a coarser mesh of k-points may change the gradient by up to a quarter, or by 0.04 × 10²¹ V/m² where it is small.", "Where the asymmetry is near 1, Vzz's sign and axis say little."]}, "run_times": {"this_property": ["r²SCAN single point with electric field gradients, 2 runs (13 atoms): 25 s (500 k-points) and 35 s (1,215 k-points) on 16 vCPUs (AMD EPYC).", "r²SCAN single point (13 atoms, 500 k-points): 32 s on 16 vCPUs (AMD EPYC).", "Together these used 25 vCPU-minutes."]}}